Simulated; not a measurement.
{"formula": "VNiAl2", "space_group": "P4/mmm", "property": "optical response and colour of a metal", "method": {"name": "r²SCAN", "program": "dft", "known_error": "In our tests on 21 metals, its reflectance near 633 nm missed the measured one by 4 percentage points in the median, but by 19 to 28 in copper, TiN and AuAl₂, and in an earlier test by 38 in VN."}, "notes": ["The spectrum is that of independent particles, without local fields or spin–orbit coupling. The free electrons' damping isn't calculated, but taken as 0.1 eV. The transitions between bands are smeared by 0.1 eV, and their lifetimes, which would smooth peaks and dips, are left out.", "A reflectance is a flat surface's at normal incidence, and the colour is that of its mirror reflection in daylight. They and ε are means over polarisations. The film is free-standing and has that mean ε, and the sunlight is AM1.5G. The sphere is far smaller than the wavelength, and a value for a range is a mean over photon energy. The dip is the lowest clear local minimum from 390 to 750 nm, and its place is only rough.", "These are the figures of the magnetic order that is given, and can change much with that order. The plasma energy and colour can be far off if the moments are false.", "The lowest plasmon is taken as the first energy at which ε₁ rises through zero with an ε₂ under 2, or under 5 if that zero is sharp. The strongest peak of energy loss can lie far higher. Over 8 eV ε₁ often grazes zero, so the plasmon can be many eV wide, and another zero could have counted. Its energy hasn't been tested against measurement.", "The remaining notes are on the crystal's structure and ground state.", "r²SCAN can give a metal moments that are too large, or that the real one lacks, and can choose the wrong order."], "caution": "The crystal's structure or ground state is in some doubt; see the notes after the results.", "structure": {"cell": {"a": 3.99, "c": 3.331}, "sites": [["V", "1a", 0, 0, 0], ["Ni", "1c", 0.5, 0.5, 0], ["Al", "2e", 0, 0.5, 0.5]], "relaxed_in": "r²SCAN", "starting_structure": "a calculated one from the Alexandria database"}, "values": {"unscreened_plasma_energy_of_free_electrons_eV": 3.11, "polarisation_of_plasmon_and_onset": "none, as they are those of the mean ε", "lowest_plasmon_eV": 18.16, "interband_onset_eV": null, "reflectance_percent": {"450 nm": 47, "550 nm": 50, "633 nm": 46, "650 nm": 47}, "permittivity_at_633_nm": {"ε1": 6.3, "ε2": 16}, "dip_in_reflectance": {"wavelength_nm": 620, "reflectance_percent": 45}, "interband_ε2": {"0.5 eV": 26, "0.75 eV": 35, "1 eV": 24, "1.25 eV": 20, "1.5 eV": 22, "2 eV": 16, "3 eV": 15, "5 eV": 9.2}, "colour_CIELAB": {"L*": 76, "a*": -6, "b*": 1, "C*": 6}, "sunlight_absorbed_by_an_opaque_piece_percent": 49, "daylight_through_a_10_nm_film_percent": 23, "width_of_hyperbolic_range_eV": 0.0, "absorption_of_a_small_sphere_in_water_um2_per_um3": {"400 to 700 nm": 13, "700 to 1350 nm": 4.9}, "mean_interband_ε2_from_800_to_2500_nm": 26}, "ground_state": {"method": "r²SCAN", "program": "dft", "energy_above_hull_meV_per_atom": 89, "magnetic_order": "antiferromagnetic"}, "notes_on_the_results": {"notes": ["The free electrons' plasma energy is 3.11 eV (3.1 across c and 3.2 along c). The mean ε₁ first rises through zero at 0.51 eV, but with an ε₂ of 33 that is too damped to count as a plasmon. The lowest zero that is sharp, or has little loss, is the plasmon at 18.16 eV.", "Up to 8 eV, the mean ε₂ of the transitions between bands has local peaks of 35 at 0.8 eV and 22 at 2.4 eV. It is already over 1 at 0.3 eV, the lowest energy that is looked at, so no onset is given. A clear window, in which it stays under 1 just above the plasmon, is looked for only where the plasmon lies under 5 eV.", "The absorption of a small sphere of it in water has no strong, clear peak between 0.5 and 5 eV, but rises to 45 μm² per μm³ by 5 eV. The sphere's plasmon needs ε₁ near −3.5 and a small ε₂.", "From 2.99 eV to 4.48 eV, ε₁ is negative for one polarisation and positive for another, and that is the widest of several such stretches. But to count as hyperbolic it has to be larger in size than ε₂ in both, and no such range is 0.05 eV wide. Within that stretch it comes nearest at 3.69 eV, where ε is 2.6 + 12i across c and −2.7 + 12i along c.", "The remaining notes are on the crystal's structure and ground state.", "Another structure of this formula, one built by analogy with a form of MnNiAl₂, in space group P4/mmm too but with its atoms arranged differently, lies 77 meV per atom below the crystal."]}, "run_times": {"this_property": ["r²SCAN single point with independent-particle optics (8 atoms, 882 k-points, 441-point k-mesh for the optics, 92 bands, k·p interpolation between the k-points, spin-polarised): 2.5 min on 4 vCPUs (Intel Xeon)."]}}